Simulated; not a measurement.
{"formula": "Ge4SbTe5", "space_group": "Immm", "property": "electric field gradients and quadrupole couplings", "method": {"name": "r²SCAN+rVV10", "program": "dft", "known_error": "In our tests on 74 crystals, 83 quadrupole couplings of various elements lay typically 10% from the measured ones, and within 25% four times in five, though small ones can be far off."}, "notes": ["The gradients are for atoms at rest. Vzz is the tensor's principal value of largest size. A coupling is the size of eQVzz/h, for the isotope's tabulated quadrupole moment Q (Stone, IAEA, INDC(NDS)-0833, 2021). A site's number counts its element's sites in the structure's order.", "Spin–orbit coupling is left out, which can move the gradients at and beside Sb and Te. In our tests it moved some heavy elements' by next to nothing, and Bi's in Bi₂Se₃ by over half."], "caution": "Some of these results are doubtful; see the notes after them.", "structure": {"cell": {"a": 4.187, "b": 5.997, "c": 21.494}, "sites": [["Ge", "4i", 0, 0, 0.202], ["Ge", "4i", 0, 0, 0.3975], ["Sb", "2a", 0, 0, 0], ["Te", "2d", 0.5, 0, 0.5], ["Te", "4j", 0.5, 0, 0.1067], ["Te", "4j", 0.5, 0, 0.3016]], "relaxed_in": "r²SCAN+rVV10", "starting_structure": "a calculated one from the Alexandria database"}, "values": {"sites": {"Ge1": {"Vzz_1e21_V_per_m2": 2.14, "asymmetry": 0.17, "isotope": "73Ge", "quadrupole_coupling_size_MHz": 10.1, "highest_NQR_line_MHz": 1.69}, "Ge2": {"Vzz_1e21_V_per_m2": 1.24, "asymmetry": 0.67, "isotope": "73Ge", "quadrupole_coupling_size_MHz": 5.9, "highest_NQR_line_MHz": 0.946}, "Sb": {"Vzz_1e21_V_per_m2": -8.37, "asymmetry": 0.45, "Vzz_axis": "along b (towards a neighbouring Te)", "isotope": "121Sb", "quadrupole_coupling_size_MHz": 110, "highest_NQR_line_MHz": 31.8}, "Te1": {"Vzz_1e21_V_per_m2": 15.3, "asymmetry": 0.29}, "Te2": {"Vzz_1e21_V_per_m2": -7.25, "asymmetry": 0.87}, "Te3": {"Vzz_1e21_V_per_m2": -2.88, "asymmetry": 0.15}}}, "ground_state": {"method": "r²SCAN+rVV10", "program": "dft", "energy_above_hull_meV_per_atom": 96, "magnetic_order": "none"}, "notes_on_the_results": {"notes": ["At Sb, a coarser mesh of k-points changes the gradient by 14%.", "By Löwdin's projections, Sb's p orbital along the axis of Vzz holds 1.01 electrons, and the two across it 0.98 each on average. These counts move charge from anions to cations, so they compare only between sites with like neighbours, and to about 0.03 electron. In our tests an imbalance of under 0.2 electron followed the gradient poorly.", "At Ge1, Ge2, Te1, Te2 and Te3, a coarser mesh of k-points may change the gradient by up to a quarter, or by 0.04 × 10²¹ V/m² where it is small.", "Where the asymmetry is near 1, Vzz's sign and axis say little."]}, "run_times": {"this_property": ["r²SCAN+rVV10 single point with electric field gradients, 2 runs (10 atoms): 15 s (675 k-points) and 25 s (1,620 k-points) on 16 vCPUs (AMD EPYC).", "r²SCAN+rVV10 single point (10 atoms, 336 k-points): 16 s on 16 vCPUs (AMD EPYC).", "Together these used 15 vCPU-minutes."]}}